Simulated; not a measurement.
{"formula": "Ti4SiC2", "space_group": "Cmcm", "property": "electric field gradients and quadrupole couplings", "method": {"name": "r²SCAN", "program": "dft", "known_error": "In our tests on 74 crystals, 83 quadrupole couplings of various elements lay typically 10% from the measured ones, and within 25% four times in five, though small ones can be far off."}, "notes": ["The gradients are for atoms at rest. Vzz is the tensor's principal value of largest size. A coupling is the size of eQVzz/h, for the isotope's tabulated quadrupole moment Q (Stone, IAEA, INDC(NDS)-0833, 2021). A site's number counts its element's sites in the structure's order."], "caution": "Some of these results are doubtful; see the notes after them.", "values": {"sites": {"Ti1": {"Vzz_1e21_V_per_m2": 8.18, "asymmetry": 0.14, "Vzz_axis": "at 86° to its shortest bond (to C)", "isotope": "49Ti", "quadrupole_coupling_size_MHz": 48.9, "highest_NQR_line_MHz": 10.4}, "Ti2": {"Vzz_1e21_V_per_m2": 5.36, "asymmetry": 0.87, "Vzz_axis": "along b", "isotope": "49Ti", "quadrupole_coupling_size_MHz": 32.0, "highest_NQR_line_MHz": 6.31}, "Ti3": {"Vzz_1e21_V_per_m2": 2.07, "asymmetry": 0.93, "Vzz_axis": "at 48° to its shortest bond (to C)", "isotope": "49Ti", "quadrupole_coupling_size_MHz": 12.3, "highest_NQR_line_MHz": 2.4}, "Si": {"Vzz_1e21_V_per_m2": 2.2, "asymmetry": 0.31}, "C": {"Vzz_1e21_V_per_m2": -0.48, "asymmetry": 0.44}}}, "structure": {"cell": {"a": 3.14, "b": 10.388, "c": 10.898}, "sites": [["Ti", "4a", 0, 0, 0], ["Ti", "4c", 0, 0.4197, 0.25], ["Ti", "8f", 0, 0.2623, 0.6062], ["Si", "4c", 0, 0.1097, 0.25], ["C", "8f", 0, 0.365, 0.0606]], "relaxed_in": "r²SCAN", "starting_structure": "a calculated one from the Alexandria database"}, "ground_state": {"method": "r²SCAN", "program": "dft", "energy_above_hull_meV_per_atom": 47, "magnetic_order": "none"}, "notes_on_the_results": {"notes": ["At Si and C, a coarser mesh of k-points may change the gradient by up to a quarter, or by 0.04 × 10²¹ V/m² where it is small.", "Where the asymmetry is near 1, Vzz's sign and axis say little."]}, "run_times": {"this_property": ["r²SCAN single point with electric field gradients, 2 runs (14 atoms): 8 s (576 k-points) and 12 s (1,200 k-points) on 16 vCPUs (AMD EPYC)."]}}